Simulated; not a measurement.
{"formula": "Co5PtS8", "space_group": "F-43m", "property": "surface energy and work function", "of": {"face": "(1 0 0)", "terminations": ["half a plane of Co, with 2 S at 1.04 Å beneath it as cut", "half a plane of Co, with 2 S at 1.04 Å beneath it as cut"]}, "method": {"name": "r²SCAN on a slab", "program": "dft", "known_error": "In our r²SCAN tests on four faces of Fe and Ni, work functions were 0.25 to 1.0 eV too low, and Fe's mean surface energy matched measurement; other magnets' are untested."}, "notes": ["The slab was started in the crystal's magnetic order, and no other was tried at the face.", "The surface stress is rough: in our test on one face of a metal, it went from 0.8 to 1.9 N/m with the mesh and the thickness.", "The moments are sizes, for each element's outermost atoms, however deep those lie. Each is within a sphere whose radius is about 0.4 of its atom's shortest bond, so a change in that bond at the face changes the value by that alone.", "The cut leaves half of one plane on each side, and a face that ends in a whole plane can have very different values.", "The cut breaks 13.4 Co–S (2.23 to 2.24 Å) bonds per nm², for the two new faces together.", "The slab's two sides end in the same planes, but their atoms may lie differently, so its energy and stress are their means, and any pair of numbers has one for each.", "The slab is bare and stoichiometric. A learned potential (PET-OMat) chose its cut and starting positions, from which r²SCAN relaxed it, with its middle held. A reconstruction may have been missed, and no other thickness was tried.", "The values leave out spin–orbit coupling.", "The remaining notes are on the crystal's structure and ground state.", "Without a U, r²SCAN can turn an insulating sulfide or selenide with moments into a metal, as r²SCAN did GaV₄S₈ in our tests, though most such metals had no gap in HSE06 either.", "r²SCAN can give a metal moments that are too large, or that the real one lacks, and can choose the wrong order."], "caution": "Some of these results are doubtful; see the notes after them.", "structure": {"cell": {"a": 9.466}, "sites": [["Co", "4a", 0, 0, 0], ["Co", "16e", 0.625, 0.625, 0.625], ["Pt", "4c", 0.25, 0.25, 0.25], ["S", "16e", 0.3897, 0.3897, 0.3897], ["S", "16e", 0.8641, 0.8641, 0.8641]], "relaxed_in": "r²SCAN", "starting_structure": "a guess, made by putting other elements into another crystal's structure, and relaxing or resizing it with learned potentials", "slab": {"atoms": 84, "thickness_A": 14.2, "surface_cell": {"a": 6.69, "b": 13.39, "gamma": 90.0}}}, "values": {"mean_surface_energy_J_per_m2": 0.83, "work_function_eV": [5.31, 5.32], "mean_tensile_surface_stress_averaged_over_directions_N_per_m": -1.2, "outer_atoms_move_out_from_slab_middle_A": [{"Co": -1.87}, {"Co": -1.82}], "moment_within_spheres_of_topmost_atoms_μB": [{"Co": 1.75}, {"Co": 1.8}], "their_moment_within_spheres_in_the_crystal_μB": [{"Co": 1.84}, {"Co": 1.84}]}, "ground_state": {"method": "r²SCAN", "program": "dft", "energy_above_hull_meV_per_atom": 51, "magnetic_order": "ferromagnetic"}, "notes_on_the_results": {"notes": ["Relaxing forms new Co–S bonds of 2.30 Å in place of severed ones.", "It moves Co atoms by up to 1.9 Å, so the values are of a face that has rearranged, and may no longer end as it was cut."]}, "run_times": {"this_property": ["The learned potential PET-OMat, first guess at the structure, which DFT may not use (14 atoms): 7 s on 4 vCPUs (AMD EPYC).", "The learned potential PET-OMat, screening and relaxations of candidate slabs, 3 runs (at most 96 atoms): from 67 s (1 face) to 5.9 min (7 faces) on 16 vCPUs (AMD EPYC), summing to 8.8 min.", "r²SCAN relaxation in a fixed cell, 4 runs (spin-polarised, cell with vacuum, 6 steps): from 48 s (28 atoms, 36 k-points) to 10 min (84 atoms, 18 k-points) on 16 vCPUs (AMD EPYC), summing to 23 min.", "r²SCAN single point, 8 runs (spin-polarised): from 35 s (28 atoms, 81 k-points, cell with vacuum) to 12 min (84 atoms, 45 k-points, cell with vacuum) on 16 vCPUs (AMD EPYC), summing to 37 min.", "Together these used 18 vCPU-hours.", "These runs were for 4 cuts of its faces together."]}}